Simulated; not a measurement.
{"formula": "CuBr", "space_group": "F-43m", "property": "the elastic constants, and the bulk, shear and Young's moduli", "method": {"name": "small strains, starting from the crystal as relaxed in r²SCAN+D4", "program": "our DFT code", "run_in": "r²SCAN+D4", "as_run": ["Our DFT code strained the relaxed crystal, in r²SCAN+D4."], "in_general": "The cell is strained slightly along each independent direction, its atoms are relaxed, and the elastic constants are read from the stresses, in the ground state's own method and magnetic order. The moduli are Hill's means for a dense polycrystal at 0 K. They say how a perfect crystal gives at first, and nothing of when it yields or breaks. Our DFT code, VASP or ABINIT gives the forces and stresses, and our own scripts fit the constants to them. Outside our DFT code they also relax the atoms, and they correct VASP's stress for its cutoff."}, "notes": ["Our DFT code strained the relaxed crystal, in r²SCAN+D4."], "values": {"bulk_modulus_in_GPa": 52, "shear_modulus_in_GPa": 11, "Young's_modulus_in_GPa": 31}, "structure": {"cell": {"a": 5.627}, "sites": [["Cu", "4a", 0, 0, 0], ["Br", "4c", 0.25, 0.25, 0.25]], "relaxed_in": "r²SCAN+D4", "starting_structure": "a measured one from the Crystallography Open Database"}, "notes_on_the_results": {"notes": ["Elastic constants in GPa (atoms relaxed under strains of about 1%): C₁₁ = 60.0, C₁₂ = 48.1, C₄₄ = 16.5.", "A polycrystal, by Hill's mean: bulk modulus 52.0 GPa, shear modulus 11.0 GPa, Young's modulus 30.7 GPa, Poisson's ratio 0.40.", "A scan of these strained cells with the program dftd4 found no sharp step in D4."]}, "run_times": {"this_calculation": ["Our DFT code, r²SCAN+D4 relaxation in a fixed cell for the elastic constants, 3 runs (2 atoms, 11×11×11 k-mesh): from 3 s (1 step) to 79 s (3 steps) on 4 vCPUs (Intel Xeon), summing to 2.4 min.", "dftd4, D4 dispersion coefficients under strain (2 atoms): 1 s on 4 vCPUs (AMD EPYC).", "Together these used 9.7 vCPU-minutes."]}}